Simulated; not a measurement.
{"formula": "TiVB4", "space_group": "Immm", "property": "orbital make-up of the electronic states", "method": {"name": "r²SCAN, with Löwdin's projections of the states", "program": "our DFT code", "known_error": "In our tests on 61 crystals, our DFT code and VASP agreed within 0.05 eV on a centre and 1 point on a share nine times in ten, but another choice of orbitals often changes a share by 10 to 60% of itself, and typically moves a centre by 0.1 eV, or by 0.3 for an early metal's d and 0.7 for a metal's p."}, "notes": ["Our DFT code projects the states on free atoms' orbitals, made orthogonal by Löwdin's method, and our own script averages over energy, so counts and shares are approximate.", "A shell's centre is the mean energy of the middle 80% of its filled states, over all its element's atoms, and its marks are the means around their 10% and 90% points. Its count includes its share of the bonds, so a formally empty shell has one too.", "Energies are from the Fermi level, and states are counted down to −17 eV. A shell may have gaps between its marks, so its centre is a mean and needn't be a level. Weight in a distant band can pull a mark far out, and the centre too.", "Densities of states are of both spins, and are converged to about 5%, except beside narrow peaks and in dips. Those at the Fermi level are averaged over about 0.1 eV, so beside a steep edge they take in its tail.", "The rest of the states lies in shells that aren't named, such as most elements' outer s, or in no orbital, as between the atoms. Most metals' empty p shells aren't projected on, so their neighbours' counts and shares take in part of that weight."], "values": {"filled_shells": {"Ti 3d": {"electrons_per_atom": 2.9, "centre_eV": -3.72, "lower_mark_eV": -8.9, "upper_mark_eV": -0.9}, "V 3d": {"electrons_per_atom": 3.9, "centre_eV": -3.17, "lower_mark_eV": -7.6, "upper_mark_eV": -0.5}, "B 2p": {"electrons_per_atom": 2.6, "centre_eV": -5.83, "lower_mark_eV": -10.7, "upper_mark_eV": -3.0}}, "states_at_the_fermi_level_per_eV_per_atom": 0.29, "mean_states_per_eV_per_atom_in_ranges_from_the_fermi_level": {"−1.5 to 0 eV": 0.18, "−0.3 to 0 eV": 0.27, "0 to 0.3 eV": 0.35, "0 to 1.5 eV": 0.47}, "shares_at_the_fermi_level_percent": {"V 3d": 60, "Ti 3d": 25, "B 2p": 13, "the rest": 2}, "states_at_the_fermi_level_per_eV_per_atom_of_its_element": {"Ti 3d": 0.43, "V 3d": 1.05, "B 2p": 0.057}}, "structure": {"cell": {"a": 3.007, "b": 5.201, "c": 6.228}, "sites": [["Ti", "2a", 0, 0, 0], ["V", "2c", 0.5, 0.5, 0], ["B", "8l", 0, 0.3336, 0.2491]], "relaxed_in": "r²SCAN", "starting_structure": "a calculated one from the Open Quantum Materials Database"}, "ground_state": {"method": "r²SCAN", "program": "our DFT code", "energy_above_hull_meV_per_atom": 6, "magnetic_order": "none"}, "notes_on_the_results": {"notes": ["Within 1.5 eV of the Fermi level the density of states, per eV and atom and averaged over about 0.1 eV, is highest (0.78) at +1.40 eV. Within 1.5 eV of the Fermi level it is lowest (0.093) at −0.95 eV."]}, "run_times": {"this_property": ["Our DFT code, r²SCAN single point with density of states (6 atoms, 14×14×14 k-mesh, 25×25×25 k-mesh for the density of states): 18 s on 16 vCPUs (AMD EPYC)."]}}